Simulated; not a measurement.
{"formula": "Ba2(C2HO4)2(C2O4)·2H2O", "space_group": "P2_1/c", "property": "orbital make-up of the electronic states", "method": {"name": "r²SCAN+rVV10, with Löwdin's projections of the states", "program": "our DFT code", "known_error": "In our tests on 61 crystals, our DFT code and VASP agreed within 0.05 eV on a centre and 1 point on a share nine times in ten, but another choice of orbitals often changes a share by 10 to 60% of itself, and typically moves a centre by 0.1 eV, or by 0.3 for an early metal's d and 0.7 for a metal's p."}, "notes": ["Our DFT code projects the states on free atoms' orbitals, made orthogonal by Löwdin's method, and our own script averages over energy, so counts and shares are approximate.", "A shell's centre is the mean energy of the middle 80% of its filled states, over all its element's atoms, and its marks are the means around their 10% and 90% points. Its count includes its share of the bonds, so a formally empty shell has one too.", "Energies are from the valence-band top, and states are counted down to −12 eV, or −17 for Ba 5p. A shell may have gaps between its marks, so its centre is a mean and needn't be a level. Weight in a distant band can pull a mark far out, and the centre too.", "The shares of the highest filled and the lowest empty state are means over any states that are degenerate with them. Those within 0.3 eV can differ, since a flatter band nearby can outweigh that state.", "The rest of the states lies in shells that aren't named, such as most elements' outer s, or in no orbital, as between the atoms. Most metals' empty p shells aren't projected on, so their neighbours' counts and shares take in part of that weight.", "The empty d shell of Ba is projected on for the shares, and not for the counts.", "The d shell of Ba is wide enough to take in part of the neighbours' states, so its weight in the filled states can be too high.", "These states are calculated without spin–orbit coupling, which would split Ba 5p.", "The remaining notes are on the crystal's structure and ground state.", "The gap in r²SCAN+rVV10 is typically 20 to 30% too narrow, by our tests."], "caution": "Some of these results are doubtful; see the notes after them.", "values": {"filled_shells": {"Ba 5p": {"electrons_per_atom": 6.0, "centre_eV": -10.15, "lower_mark_eV": -10.4, "upper_mark_eV": -8.1}, "H 1s": {"electrons_per_atom": 0.4, "centre_eV": -7.23, "lower_mark_eV": -10.1, "upper_mark_eV": -3.6}, "C 2p": {"electrons_per_atom": 1.8, "centre_eV": -6.22, "lower_mark_eV": -10.5, "upper_mark_eV": -3.0}, "O 2p": {"electrons_per_atom": 4.8, "centre_eV": -3.5, "lower_mark_eV": -7.5, "upper_mark_eV": -0.7}}, "shares_within_0.3_eV_of_the_valence_band_top_percent": {"O 2p": 84, "C 2p": 6, "Ba 5d": 2, "H 1s": 1, "the rest": 7}, "shares_within_0.3_eV_of_the_conduction_band_bottom_percent": {"C 2p": 48, "O 2p": 47, "Ba 5d": 1, "the rest": 4}, "shares_of_the_highest_filled_state_percent": {"O 2p": 81, "C 2p": 9, "Ba 5d": 2, "H 1s": 1, "the rest": 8}, "shares_of_the_lowest_empty_state_percent": {"C 2p": 48, "O 2p": 47, "the rest": 5}}, "structure": {"cell": {"a": 5.659, "b": 18.056, "c": 8.054, "beta": 126.64}, "sites": [["Ba", "4e", 0.1573, 0.0855, 0.3844], ["H", "4e", 0.1304, 0.6025, 0.8373], ["H", "4e", 0.2289, 0.5663, 0.7068], ["H", "4e", 0.3104, 0.7466, 0.8363], ["C", "4e", 0.1075, 0.2336, 0.667], ["C", "4e", 0.3687, 0.2299, 0.1829], ["C", "4e", 0.4833, 0.5158, 0.5828], ["O", "4e", 0.0705, 0.166, 0.6324], ["O", "4e", 0.0425, 0.7232, 0.3066], ["O", "4e", 0.2592, 0.5548, 0.5162], ["O", "4e", 0.2478, 0.5626, 0.8373], ["O", "4e", 0.3208, 0.0001, 0.7312], ["O", "4e", 0.433, 0.165, 0.2292], ["O", "4e", 0.5066, 0.2233, 0.6438]], "relaxed_in": "r²SCAN+rVV10", "starting_structure": "a calculated one from the Materials Project"}, "ground_state": {"method": "r²SCAN+rVV10", "program": "our DFT code", "energy_above_hull_meV_per_atom": 54, "magnetic_order": "none"}, "notes_on_the_results": {"notes": ["What a shell has below the lowest energy that is counted, as in the 2s bands of N, O and F, is left out, so its count can be short. That limit may run through a band here, so the marks and centres of H 1s and C 2p may depend on it.", "The highest energy at which Ba 5p holds most of the states is −9.76 eV, and the next band begins 0.25 eV above that."]}, "run_times": {"this_property": ["Our DFT code, r²SCAN+rVV10 single point with density of states, 2 runs (56 atoms, 60 k-points, 270-point k-mesh for the density of states): 2.2 to 2.4 min each on 16 vCPUs (AMD EPYC).", "Of these, the runs added for the analysis of the shells (methods run: r²SCAN+rVV10) used 38 vCPU-minutes.", "Of these, the runs added for the analysis of the band edges (methods run: r²SCAN+rVV10) used 35 vCPU-minutes.", "A calculation may also rest on runs that weren't added for it."]}}